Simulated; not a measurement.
{"formula": "NaInO2", "space_group": "R-3m", "property": "relaxed structure and ground state", "method": {"name": "LDA", "program": "dft", "in_general": "The crystal is relaxed with density functional theory in a plane-wave PAW code, using LDA, the local density approximation, with spin. DFT starts from a learned potential's guess (PET-MAD or PET-OMat) where that lies near the starting structure, and from the starting structure too where the guess goes far. A few collinear magnetic orders are tried wherever a moment survives, and the relaxation keeps the starting symmetry unless such an order lowers it. All this is at 0 K, for perfectly ordered crystals, without zero-point energy, spin–orbit coupling, a Hubbard U or long-range dispersion forces.", "caveats": ["Its PAW files were made for PBE, and in tests two programs' LDA formation energies typically differed by 0.01 eV per atom, and by 0.02 in oxides."]}, "values": {"volume_Å3_per_atom": 11.9, "density_g_per_cm3": 5.93, "formation_energy_eV_per_atom": -1.913, "band_gap_eV": 2.16, "least_direct_gap_eV": 2.26, "magnetic_order": "none"}, "structure": {"cell": {"a": 3.207, "c": 16.032}, "sites": [["Na", "3a", 0, 0, 0], ["In", "3b", 0, 0, 0.5], ["O", "6c", 0, 0, 0.239]], "relaxed_in": "LDA", "starting_structure": "a calculated one from the Materials Project", "before_relaxation": {"space_group": "R-3m", "cell": {"a": 3.246, "c": 16.278}, "sites": [["Na", "3a", 0, 0, 0], ["In", "3b", 0, 0, 0.5], ["O", "6c", 0, 0, 0.2384]]}}, "notes_on_the_results": {"notes": ["Relaxed NaInO₂: space group R-3m, 4 atoms in the primitive cell, 11.90 Å³ per atom, 5.93 g/cm³", "Neighbours: Na has 6 O at 2.39 Å [NaO₆ octahedron, angles 84 to 96°]. In has 6 O at 2.18 Å [InO₆ octahedron, angles 86 to 94°]. O has 3 In at 2.18 Å and 3 Na at 2.39 Å. The shortest Na–Na distance is 3.21 Å, In–In 3.21 Å and Na–In 3.25 Å.", "Formation energy: −1.913 eV per atom, from bcc Na (space group Im-3m), tetragonal In (space group I4/mmm) and O₂ molecules.", "Magnetism: no moments survive from a start with parallel spins.", "Band gap (LDA): 2.16 eV, indirect, from the zone-boundary point k = (0, 0, 1.5) to Γ. The least direct gap is 2.26 eV, at Γ. Here k is in the reciprocal axes of the conventional cell."]}, "run_times": {"this_calculation": ["LDA single point, 2 runs (4 atoms): 4 s (196 k-points, spin-polarised) and 4 s (864 k-points) on 4 vCPUs (AMD EPYC).", "LDA relaxation (4 atoms, 196 k-points, 6 steps): 4 s on 4 vCPUs (AMD EPYC).", "LDA single point with band energies, 2 runs (4 atoms, 196 k-points): 3 s (bands at 150 k-points) and 3 s (bands at 18 k-points) on 4 vCPUs (AMD EPYC).", "Together these used 72 vCPU-seconds."]}}